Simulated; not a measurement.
{"formula": "Mg2TeSe", "space_group": "I-42d", "property": "Seebeck coefficient against doping and temperature", "of": {"carriers": "electrons"}, "method": {"name": "Boltzmann equation at a constant relaxation time, on r²SCAN's bands with spin–orbit coupling and without rVV10", "program": "The DFT code and BoltzTraP2 26.3.1"}, "notes": ["BoltzTraP2 interpolated the bands from 100 k-points that symmetry leaves distinct, and misses further points near the edges by about 1 meV.", "Each mass is that of one parabolic band with as many electrons and the same conductivity or Seebeck coefficient.", "The values without an axis are for grains of all orientations side by side.", "While one sign of carrier conducts, the coefficient depends on how the relaxation time changes with energy, and not on its length. The second set of values has scattering in proportion to the density of states, which in doped crystals missed measurements by more, nearly always falling short, and sometimes had the wrong sign.", "Doping only moves the Fermi level in the static crystal's bands, which is crude at 10²¹ per cm³. Phonon drag and polarons are left out, and whether the crystal can be so doped or so heated isn't calculated.", "The remaining notes are on the crystal's structure and ground state.", "The gap in r²SCAN+rVV10 is typically 20 to 30% too narrow, by our tests.", "With spin–orbit coupling a gap in r²SCAN+rVV10 is usually too narrow, so it needn't be nearer the real one than the gap without."], "caution": "Some of these results are doubtful; see the notes after them.", "structure": {"cell": {"a": 6.189, "c": 12.314}, "sites": [["Mg", "8d", 0.2773, 0.25, 0.125], ["Te", "4a", 0, 0, 0], ["Se", "4b", 0, 0, 0.5]], "relaxed_in": "r²SCAN+rVV10", "starting_structure": "a calculated one from the Alexandria database"}, "values": {"net_doping_per_cm3": [1e+18, 1e+19, 1e+20, 1e+21], "seebeck_coefficient_microvolt_per_K": {"300 K": [-290, -119, -65, null], "600 K": [-396, -214, -122, null], "900 K": [-492, -305, -174, null]}, "seebeck_coefficient_with_scattering_by_density_of_states_microvolt_per_K": {"300 K": [-241, -82, 37, null], "600 K": [-326, -140, 5, null], "900 K": [-384, -191, -34, null]}, "seebeck_coefficient_by_axis_microvolt_per_K": {"a": {"300 K": [-291, -119, -65, null], "600 K": [-396, -214, -122, null], "900 K": [-493, -306, -176, null]}, "c": {"300 K": [-290, -119, -65, null], "600 K": [-396, -214, -121, null], "900 K": [-491, -304, -171, null]}}, "conductivity_over_relaxation_time_1e18_per_ohm_m_s": {"300 K": [0.13, 1.3, 10, null], "600 K": [0.12, 1.2, 9.5, null], "900 K": [0.11, 1.1, 8.9, null]}, "conductivity_over_relaxation_time_by_axis_1e18_per_ohm_m_s": {"a": {"300 K": [0.13, 1.3, 10, null], "600 K": [0.12, 1.2, 9.5, null], "900 K": [0.11, 1.1, 8.9, null]}, "c": {"300 K": [0.13, 1.3, 10, null], "600 K": [0.12, 1.2, 9.5, null], "900 K": [0.11, 1.0, 8.8, null]}}, "fermi_level_above_the_conduction_band_bottom_eV": {"300 K": [-0.02, 0.07, 0.28, null], "600 K": [-0.1, 0.04, 0.25, null], "900 K": [-0.22, -0.03, 0.21, null]}, "conductivity_mass_in_electron_masses": {"300 K": [0.21, 0.22, 0.28, null], "600 K": [0.23, 0.23, 0.3, null], "900 K": [0.26, 0.27, 0.32, null]}, "seebeck_mass_in_electron_masses": {"300 K": [0.2, 0.21, 0.48, null], "600 K": [0.23, 0.25, 0.5, null], "900 K": [0.33, 0.35, 0.55, null]}, "highest_power_factor_over_relaxation_time_1e10_W_per_m_K2_s": {"300 K": 6.4, "600 K": 21, "900 K": 39}, "doping_at_that_power_factor_per_cm3": {"300 K": 3e+20, "600 K": 4e+20, "900 K": 4e+20}, "seebeck_coefficient_at_that_power_factor_microvolt_per_K": {"300 K": -52, "600 K": -85, "900 K": -110}, "with_a_coefficient_of_at_least_100_microvolt_per_K": {"highest_power_factor_over_relaxation_time_1e10_W_per_m_K2_s": {"300 K": 1.8, "600 K": 20}, "doping_at_that_power_factor_per_cm3": {"300 K": 9e+18, "600 K": 2e+20}, "seebeck_coefficient_at_that_power_factor_microvolt_per_K": {"300 K": -129, "600 K": -101}}, "gap_of_these_bands_eV": 2.89}, "ground_state": {"method": "r²SCAN+rVV10", "program": "dft", "energy_above_hull_meV_per_atom": 22, "magnetic_order": "none"}, "notes_on_the_results": {"notes": ["The bands have a gap of 2.89 eV, against a gap of 3.06 eV without spin–orbit coupling.", "Within 0.3 eV of their bottom, the conduction bands have minima at Γ (one valley), at the zone-boundary point k = (0, 0, 1) (one valley, shared by 2 bands, 0.26 eV higher) and at Γ (one valley, 0.28 eV higher). Here k is in the reciprocal axes of the conventional cell. Valleys with a barrier of under 15 meV between them count as one.", "A null Seebeck coefficient at one doping is where the Fermi level would lie over 0.5 eV beyond the gap, which wasn't calculated.", "The highest power factor is sought among the dopings of 10¹⁷ to 10²¹ per cm³ that give the coefficient the carriers' own sign, and leave the Fermi level within 0.5 eV of the gap. At 300 and 600 K its coefficient is under 100 μV/K in size, so the carriers' own conduction of heat would leave a poor thermoelectric.", "The remaining notes are on the crystal's structure and ground state.", "An estimate puts this formula's other structure higher. It rests on a stored DFT result in the DFT code's r²SCAN, shifted by a fit to the scale of the DFT code's r²SCAN+rVV10. Only the shift depends on a structure that a learned potential relaxed."], "on_the_method": {"known_error": "In our only tests with gaps over 1 eV in r²SCAN, on three oxides and TiCoSb, whose gaps reach 2.2 eV, it fell short of all 14 measured coefficients, typically by a third."}}, "run_times": {"this_property": ["r²SCAN single point, 2 runs (8 atoms): 7 s (36 k-points) and 9 s (144 k-points) on 4 vCPUs (AMD EPYC).", "r²SCAN single point with band energies, 2 runs (8 atoms, 36 k-points): 10 s (bands at 9 k-points) and 12 s (bands at 49 k-points) on 4 vCPUs (AMD EPYC).", "r²SCAN+SOC single point with band energies, 3 runs (8 atoms, 36 k-points): from 13 s (bands at 22 k-points) to 31 s (bands at 76 k-points) on 16 vCPUs (AMD EPYC), summing to 60 s.", "r²SCAN+SOC single point with band energies (8 atoms, 36 k-points, bands at 3 k-points): 18 s on 4 vCPUs (AMD EPYC).", "BoltzTraP2, band interpolation and Boltzmann transport (8 atoms, 20 bands, 100 irreducible k-points): 9 s on 4 vCPUs (Intel Xeon).", "BoltzTraP2, band interpolation and search for valleys (8 atoms, 20 bands, 100 irreducible k-points): 5 s on 4 vCPUs (Intel Xeon).", "Together these used 21 vCPU-minutes."]}}